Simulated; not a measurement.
{"series": "Ions by the loss of O from RuOₙF2, in the gas", "what_changes": "the number of O ligands, n", "about": "These values are gathered from the members' own records, and the series may have further members that aren't given here. A pair of members is compared in the methods that have both. The methods disagree on it if two put it in opposite orders, each by more than any stated margin, and it's otherwise too close to tell if one is within that margin. Signs are counted likewise. A percentage is null where the mean size is within the margin. Agreement between methods doesn't show that they're right.", "quantities": [{"quantity": "the threshold at 0 K of dissociative attachment, with the electron on what is lost, in eV", "methods_and_checks": ["A threshold is the least energy that an electron has to bring for the parts at rest, with no barrier or resonance calculated, and a negative one means that the step gives out energy. Single points in PySCF, in a triple-zeta basis with diffuse functions (quadruple zeta for CCSD(T)), on ωB97X-D3(BJ) structures, with a shared spin–orbit shift and, unless the value is vertical, zero-point energy. A member may never have been made. Each ion has the lowest form that any start reached. Other isomers weren't searched for, and may lie lower. Thresholds of attachment aren't checked against measurements."], "members": [{"member": "e⁻ + RuOF2 → RuF2 + O⁻", "note": "ωB97M-V is 0.36 eV from CCSD(T) for this value, so the main value is unsure. CCSD(T) is unsure, since its triples move it by 0.93 eV for this value.", "ωB97M-V": 2.52, "PBE0-D3(BJ)": 2.55, "r²SCAN-D4": 2.97, "B2GP-PLYP-D3(BJ)": 3.06, "CCSD(T)": 2.88}, {"member": "e⁻ + RuO2F2 → RuOF2 + O⁻", "note": "ωB97M-V is 0.55 eV from CCSD(T) for this value, so the main value is unsure. CCSD(T) is unsure, since its triples move it by 0.66 eV for this value.", "ωB97M-V": 1.75, "PBE0-D3(BJ)": 2.12, "r²SCAN-D4": 2.69, "B2GP-PLYP-D3(BJ)": 2.59, "CCSD(T)": 2.29}, {"member": "e⁻ + RuO3F2 → RuO2F2 + O⁻", "note": "ωB97M-V is 0.54 eV from CCSD(T) for this value, so the main value is unsure. In ωB97M-V, RuO3F2 is a mixture of spins (⟨S²⟩ is 0.54, against 0.00 for a pure singlet), and no energy is corrected for that.", "ωB97M-V": -0.03, "PBE0-D3(BJ)": 0.47, "r²SCAN-D4": 1.27, "B2GP-PLYP-D3(BJ)": -0.44, "CCSD(T)": 0.51}], "agreement": {"margin": 0.05, "all methods": {"on_each_member's_sign": {"agree": 2, "disagree": 1}, "on_each_pair's_order": {"agree": 3, "disagree": 0}}, "PBE0-D3(BJ) against ωB97M-V": {"on_each_member's_sign": {"agree": 2, "disagree": 0, "too_close_to_tell": 1}, "on_each_pair's_order": {"agree": 3, "disagree": 0}, "mean_difference": 0.3, "mean_absolute_difference_as_percent_of_the_mean_size": 20.9, "mean_absolute_difference_in_changes_between_members_as_percent_of_their_mean_size": 18.4}, "r²SCAN-D4 against ωB97M-V": {"on_each_member's_sign": {"agree": 2, "disagree": 0, "too_close_to_tell": 1}, "on_each_pair's_order": {"agree": 3, "disagree": 0}, "mean_difference": 0.897, "mean_absolute_difference_as_percent_of_the_mean_size": 62.6, "mean_absolute_difference_in_changes_between_members_as_percent_of_their_mean_size": 33.3}, "B2GP-PLYP-D3(BJ) against ωB97M-V": {"on_each_member's_sign": {"agree": 2, "disagree": 0, "too_close_to_tell": 1}, "on_each_pair's_order": {"agree": 3, "disagree": 0}, "mean_difference": 0.323, "mean_absolute_difference_as_percent_of_the_mean_size": 41.6, "mean_absolute_difference_in_changes_between_members_as_percent_of_their_mean_size": 49.0}, "CCSD(T) against ωB97M-V": {"on_each_member's_sign": {"agree": 2, "disagree": 0, "too_close_to_tell": 1}, "on_each_pair's_order": {"agree": 3, "disagree": 0}, "mean_difference": 0.48, "mean_absolute_difference_as_percent_of_the_mean_size": 33.5, "mean_absolute_difference_in_changes_between_members_as_percent_of_their_mean_size": 7.1}}}, {"quantity": "the threshold at 0 K of dissociative ionisation, in eV", "methods_and_checks": ["A threshold is the least energy that an electron has to bring for the parts at rest, with no barrier or resonance calculated, and a negative one means that the step gives out energy. Single points in PySCF, in a triple-zeta basis with diffuse functions (quadruple zeta for CCSD(T)), on ωB97X-D3(BJ) structures, with a shared spin–orbit shift and, unless the value is vertical, zero-point energy. A member may never have been made. Each ion has the lowest form that any start reached. Other isomers weren't searched for, and may lie lower. The check that follows covers only the members that are marked as within it. On 16 measured thresholds of dissociative ionisation (of halomethanes, three hydrides and three carbonyls), ωB97M-V is off by a mean of 0.25 eV (2.1%), which passes the limit of 3% that was set beforehand, as do its trends."], "members": [{"member": "e⁻ + RuOF2 → RuF2⁺ + O + 2 e⁻", "note": "ωB97M-V is 0.48 eV from CCSD(T) for this value, so the main value is unsure. CCSD(T) is unsure, since its triples move it by 0.90 eV for this value.", "ωB97M-V": 14.28, "PBE0-D3(BJ)": 14.23, "r²SCAN-D4": 14.68, "B2GP-PLYP-D3(BJ)": 14.84, "CCSD(T)": 14.76}, {"member": "e⁻ + RuO2F2 → RuOF2⁺ + O + 2 e⁻", "note": "The methods disagree on the spin of RuOF2⁺: the doublet is lower in ωB97M-V, by up to 0.04 eV. The relaxed RuOF2⁺ is taken as the quartet in every method. ωB97M-V is 0.40 eV from CCSD(T) for this value, so the main value is unsure. Its own record has more doubts.", "ωB97M-V": 14.08, "PBE0-D3(BJ)": 13.98, "r²SCAN-D4": 14.36, "B2GP-PLYP-D3(BJ)": 14.81, "CCSD(T)": 14.48}, {"member": "e⁻ + RuO3F2 → RuO2F2⁺ + O + 2 e⁻", "note": "In ωB97M-V, RuO3F2 is a mixture of spins (⟨S²⟩ is 0.54, against 0.00 for a pure singlet), and no energy is corrected for that. In the reference determinant of B2GP-PLYP-D3(BJ), RuO2F2⁺ is a mixture of spins (⟨S²⟩ is 1.02, against 0.75 for a pure doublet), which makes B2GP-PLYP-D3(BJ) less sure.", "ωB97M-V": 12.58, "PBE0-D3(BJ)": 12.7, "r²SCAN-D4": 13.24, "B2GP-PLYP-D3(BJ)": 12.08, "CCSD(T)": 12.79}], "agreement": {"margin": 0.05, "all methods": {"on_each_member's_sign": {"agree": 3, "disagree": 0}, "on_each_pair's_order": {"agree": 2, "disagree": 0, "too_close_to_tell": 1}}, "PBE0-D3(BJ) against ωB97M-V": {"on_each_member's_sign": {"agree": 3, "disagree": 0}, "on_each_pair's_order": {"agree": 3, "disagree": 0}, "mean_difference": -0.01, "mean_absolute_difference_as_percent_of_the_mean_size": 0.7, "mean_absolute_difference_in_changes_between_members_as_percent_of_their_mean_size": 12.9}, "r²SCAN-D4 against ωB97M-V": {"on_each_member's_sign": {"agree": 3, "disagree": 0}, "on_each_pair's_order": {"agree": 3, "disagree": 0}, "mean_difference": 0.447, "mean_absolute_difference_as_percent_of_the_mean_size": 3.3, "mean_absolute_difference_in_changes_between_members_as_percent_of_their_mean_size": 22.4}, "B2GP-PLYP-D3(BJ) against ωB97M-V": {"on_each_member's_sign": {"agree": 3, "disagree": 0}, "on_each_pair's_order": {"agree": 2, "disagree": 0, "too_close_to_tell": 1}, "mean_difference": 0.263, "mean_absolute_difference_as_percent_of_the_mean_size": 4.4, "mean_absolute_difference_in_changes_between_members_as_percent_of_their_mean_size": 72.4}, "CCSD(T) against ωB97M-V": {"on_each_member's_sign": {"agree": 3, "disagree": 0}, "on_each_pair's_order": {"agree": 3, "disagree": 0}, "mean_difference": 0.363, "mean_absolute_difference_as_percent_of_the_mean_size": 2.7, "mean_absolute_difference_in_changes_between_members_as_percent_of_their_mean_size": 15.9}}}, {"quantity": "the threshold at 0 K of dissociative attachment, with the electron on what remains, in eV", "methods_and_checks": ["A threshold is the least energy that an electron has to bring for the parts at rest, with no barrier or resonance calculated, and a negative one means that the step gives out energy. Single points in PySCF, in a triple-zeta basis with diffuse functions (quadruple zeta for CCSD(T)), on ωB97X-D3(BJ) structures, with a shared spin–orbit shift and, unless the value is vertical, zero-point energy. A member may never have been made. Each ion has the lowest form that any start reached. Other isomers weren't searched for, and may lie lower. Thresholds of attachment aren't checked against measurements."], "members": [{"member": "e⁻ + RuOF2 → RuF2⁻ + O", "note": "CCSD(T) is unsure, since its triples move it by 0.96 eV for this value.", "ωB97M-V": 1.98, "PBE0-D3(BJ)": 2.09, "r²SCAN-D4": 2.58, "B2GP-PLYP-D3(BJ)": 2.44, "CCSD(T)": 2.26}, {"member": "e⁻ + RuO2F2 → RuOF2⁻ + O", "note": "ωB97M-V is 0.59 eV from CCSD(T) for this value, so the main value is unsure. CCSD(T) is unsure, since its triples move it by 1.05 eV for this value. Its own record has more doubts.", "ωB97M-V": 0.57, "PBE0-D3(BJ)": 0.92, "r²SCAN-D4": 1.73, "B2GP-PLYP-D3(BJ)": 1.6, "CCSD(T)": 1.16}, {"member": "e⁻ + RuO3F2 → RuO2F2⁻ + O", "note": "ωB97M-V is 0.74 eV from CCSD(T) for this value, so the main value is unsure. CCSD(T) is unsure, since its triples move it by 0.96 eV for this value. Its own record has more doubts.", "ωB97M-V": -2.12, "PBE0-D3(BJ)": -1.59, "r²SCAN-D4": -0.43, "B2GP-PLYP-D3(BJ)": -2.09, "CCSD(T)": -1.38}], "agreement": {"margin": 0.05, "all methods": {"on_each_member's_sign": {"agree": 3, "disagree": 0}, "on_each_pair's_order": {"agree": 3, "disagree": 0}}, "PBE0-D3(BJ) against ωB97M-V": {"on_each_member's_sign": {"agree": 3, "disagree": 0}, "on_each_pair's_order": {"agree": 3, "disagree": 0}, "mean_difference": 0.33, "mean_absolute_difference_as_percent_of_the_mean_size": 21.2, "mean_absolute_difference_in_changes_between_members_as_percent_of_their_mean_size": 10.2}, "r²SCAN-D4 against ωB97M-V": {"on_each_member's_sign": {"agree": 3, "disagree": 0}, "on_each_pair's_order": {"agree": 3, "disagree": 0}, "mean_difference": 1.15, "mean_absolute_difference_as_percent_of_the_mean_size": 73.9, "mean_absolute_difference_in_changes_between_members_as_percent_of_their_mean_size": 26.6}, "B2GP-PLYP-D3(BJ) against ωB97M-V": {"on_each_member's_sign": {"agree": 3, "disagree": 0}, "on_each_pair's_order": {"agree": 3, "disagree": 0}, "mean_difference": 0.507, "mean_absolute_difference_as_percent_of_the_mean_size": 32.5, "mean_absolute_difference_in_changes_between_members_as_percent_of_their_mean_size": 24.4}, "CCSD(T) against ωB97M-V": {"on_each_member's_sign": {"agree": 3, "disagree": 0}, "on_each_pair's_order": {"agree": 3, "disagree": 0}, "mean_difference": 0.537, "mean_absolute_difference_as_percent_of_the_mean_size": 34.5, "mean_absolute_difference_in_changes_between_members_as_percent_of_their_mean_size": 11.2}}}]}